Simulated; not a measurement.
{"formula": "Mo8P5", "space_group": "Pm", "property": "electron–phonon coupling and superconductivity", "method": {"name": "Harmonic phonons and their coupling to the electrons by linear response in r²SCAN, without spin–orbit coupling, and then the isotropic Eliashberg equations, with an assumed μ* of 0.13, the conventional value (arXiv:cond-mat/9604124), which we take at the phonons' root mean square energy", "program": "dft", "known_error": "In our tests on 39 superconductors it gave 0.3 to 5.5 times the measured transition temperature, and typically 1.3 times, on 20 its λ was typically 1.5 times the value inferred from experiment, and a few metals that hardly superconduct, or don't, got transitions of up to 12 K."}, "notes": ["The mesh of phonons stands for a supercell 11 Å wide. The electrons' smearing of 0.4 eV, with which the phonons were calculated, can hide a weak charge-density wave. For the sums over the Fermi surface, the phonons and their coupling were interpolated onto a much denser mesh.", "Our own script gets the gap at 0 K, which is Δ and not 2Δ, from the isotropic transition by Mitrović's fit, the coherence length from that gap, and the penetration depth from λ and the plasma energy, as means over directions for a crystal without defects."], "structure": {"cell": {"a": 6.537, "b": 3.204, "c": 9.412, "beta": 109.51}, "sites": [["Mo", "1a", 0, 0, 0], ["Mo", "1a", 0.008, 0, 0.3215], ["Mo", "1a", 0.2142, 0, 0.7545], ["Mo", "1a", 0.4451, 0, 0.5316], ["Mo", "1a", 0.568, 0, 0.0589], ["Mo", "1b", 0.3394, 0.5, 0.2499], ["Mo", "1b", 0.6071, 0.5, 0.8029], ["Mo", "1b", 0.8177, 0.5, 0.5324], ["P", "1a", 0.6337, 0, 0.3262], ["P", "1a", 0.8337, 0, 0.733], ["P", "1b", 0.187, 0.5, 0.5397], ["P", "1b", 0.2727, 0.5, 0.9595], ["P", "1b", 0.8628, 0.5, 0.127]], "relaxed_in": "r²SCAN", "starting_structure": "a measured one from the Crystallography Open Database"}, "values": {"electron_phonon_coupling_lambda": 0.6, "lambda_by_the_element_that_moves": {"Mo": 0.48, "P": 0.12}, "three_lowest_branches_share_of_lambda_percent": 30, "most_strongly_coupled_share_of_the_zone_that_gives_half_of_lambda_percent": 41, "superconducting_temperature_K": 3.0, "superconducting_temperature_at_other_mu_star_K": {"0.10": 4.5, "0.16": 1.9}, "superconducting_temperature_anisotropic_K": 3.7, "superconducting_temperature_by_mcmillans_formula_K": 3.4, "superconducting_temperature_by_allen_and_dynes_formula_K": 3.5, "superconducting_gap_meV": 0.46, "gap_spread_percent": 73, "london_penetration_depth_nm": 85, "coherence_length_nm": 83, "sommerfeld_coefficient_with_phonon_enhancement_mJ_per_K2_per_mol_of_formula_units": 27, "states_of_both_spins_at_fermi_level_per_eV_per_atom": 0.55, "plasma_energy_eV": 2.9, "root_mean_square_fermi_speed_1e6_m_per_s": 0.29, "coupling_weighted_logarithmic_mean_phonon_energy_meV": 18, "coupling_weighted_root_mean_square_phonon_energy_meV": 24, "lambda_times_mean_square_phonon_energy_meV2": 350, "phonon_energy_below_which_half_of_lambda_lies_meV": 18, "highest_phonon_energy_meV": 63}, "measured": ["Measured: superconducting temperature 5.8 K."], "ground_state": {"method": "r²SCAN", "program": "dft", "energy_above_hull_meV_per_atom": 31, "magnetic_order": "none"}, "notes_on_the_results": {"notes": ["The anisotropic transition temperature is from equations that let the gap vary over the Fermi surface, and follow the density of states away from the Fermi level. At a quarter of that temperature, the middle 90% of the states at the Fermi level have gaps of 0.40 to 0.77 meV, a spread of 73% of their mean.", "With an eighth of the points on the mesh for the Fermi surface, λ comes out 1% lower, and the transition within 0.1 K. The density of states on the mesh for the Fermi surface is 5% below the converged one, so λ is probably about as much too low. The figure that is given for the states at the Fermi level is the converged one, and not the mesh's. The phonons' own mesh wasn't refined. At q = (0, 0, 0.5), q = (0, 0.5, 0.5), q = (0.5, 0, −0.5) and q = (0.5, 0.5, −0.5) in the reciprocal axes of the cell that is given, where a distortion would double the primitive cell, the phonons are merely interpolated, so an instability there could be missed."]}, "run_times": {"this_property": ["r²SCAN single point (13 atoms, 48 k-points): 12 s on 4 vCPUs (Intel Xeon).", "r²SCAN relaxation, 2 runs (13 atoms, 5 steps): 9 s (210 k-points) and 18 s (486 k-points) on 16 vCPUs (AMD EPYC).", "r²SCAN DFPT electron–phonon coupling with its ground state, Boltzmann resistivity and Eliashberg equations (13 atoms, 216 k-points, 8-point q-mesh, 4,096-point fine k- and q-mesh): 80 min on 60 vCPUs (AMD EPYC).", "Together these used 80 vCPU-hours."]}}